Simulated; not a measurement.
{"series": "recombinative desorption, as the site's atoms change (reaction: Cl* + H* → HCl(g); crystal: Ge; face: (001)-2×1; cover of the other sites: H; site: facing atoms of two dimer rows)", "what_changes": "the site's atoms", "about": "These values are gathered from the members' own records, and the series may have further members that aren't given here. A pair of members is compared in the methods that have both. The methods disagree on it if two put it in opposite orders, each by more than any stated margin, and it's otherwise too close to tell if one is within that margin. Signs are counted likewise. A percentage is null where the mean size is within the margin. Agreement between methods doesn't show that they're right.", "quantities": [{"quantity": "the largest rise on the whole way from the reactants to the products, any desorption included, in eV", "methods_and_checks": ["Plane-wave PAW DFT on slabs in the DFT code, with no zero-point terms. A learned potential proposed the structures, r²SCAN+rVV10 converged them, and any other method is a single point on those. This sort of step missed our check against measurements. Against 6 measured barriers to the desorption of H₂ from Si, Ge and diamond, and of HCl and HBr from Ge, with zero-point terms added and the lowest of our mechanisms for each, r²SCAN+rVV10 was off by 0.33 eV on average (15% of their mean size), and too high in 4. On the same structures the error was 0.34 eV (15%) in HSE06-D3(BJ), 0.43 eV (19%) in rev-vdW-DF2, 0.49 eV (21%) in RPBE. Of 8 differences over 0.3 eV between those cases, r²SCAN+rVV10 had the right sign in 8, and was off by 0.63 eV (39%) on average. Most of the references rest on desorption peaks with an assumed prefactor, and are uncertain by about 15%. The largest misses, on diamond, are each for one mechanism. RPBE has no dispersion term, so can put a state that dispersion binds, as it does a large adsorbed molecule, far too high. The methods' agreement is therefore also counted without it."], "members": [{"member": "at facing atoms of two dimer rows (Ge–Cl and Ge–H)", "note": "No saddle was found. Its own record lists a doubt.", "r²SCAN+rVV10": 2.39, "HSE06-D3(BJ)": 2.43, "rev-vdW-DF2": 2.19, "RPBE": 1.89}, {"member": "at facing atoms of two dimer rows (Ge–Cl and Sn–H)", "r²SCAN+rVV10": 2.06, "HSE06-D3(BJ)": 2.11, "rev-vdW-DF2": 1.88, "RPBE": 1.76}], "agreement": {"margin": 0.03, "all methods but RPBE": {"on_each_member's_sign": {"agree": 2, "disagree": 0}, "on_each_pair's_order": {"agree": 1, "disagree": 0}}, "all methods": {"on_each_member's_sign": {"agree": 2, "disagree": 0}, "on_each_pair's_order": {"agree": 1, "disagree": 0}}, "HSE06-D3(BJ) against r²SCAN+rVV10": {"on_each_member's_sign": {"agree": 2, "disagree": 0}, "on_each_pair's_order": {"agree": 1, "disagree": 0}, "mean_difference": 0.045, "mean_absolute_difference_as_percent_of_the_mean_size": 2.0, "mean_absolute_difference_in_changes_between_members_as_percent_of_their_mean_size": 3.0}, "rev-vdW-DF2 against r²SCAN+rVV10": {"on_each_member's_sign": {"agree": 2, "disagree": 0}, "on_each_pair's_order": {"agree": 1, "disagree": 0}, "mean_difference": -0.19, "mean_absolute_difference_as_percent_of_the_mean_size": 8.5, "mean_absolute_difference_in_changes_between_members_as_percent_of_their_mean_size": 6.1}, "RPBE against r²SCAN+rVV10": {"on_each_member's_sign": {"agree": 2, "disagree": 0}, "on_each_pair's_order": {"agree": 1, "disagree": 0}, "mean_difference": -0.4, "mean_absolute_difference_as_percent_of_the_mean_size": 18.0, "mean_absolute_difference_in_changes_between_members_as_percent_of_their_mean_size": 60.6}}}, {"quantity": "the reaction energy, in eV", "methods_and_checks": ["Plane-wave PAW DFT on slabs in the DFT code, with no zero-point terms. A learned potential proposed the structures, r²SCAN+rVV10 converged them, and any other method is a single point on those. This sort of step missed our check against measurements. Against 6 measured barriers to the desorption of H₂ from Si, Ge and diamond, and of HCl and HBr from Ge, with zero-point terms added and the lowest of our mechanisms for each, r²SCAN+rVV10 was off by 0.33 eV on average (15% of their mean size), and too high in 4. On the same structures the error was 0.34 eV (15%) in HSE06-D3(BJ), 0.43 eV (19%) in rev-vdW-DF2, 0.49 eV (21%) in RPBE. Of 8 differences over 0.3 eV between those cases, r²SCAN+rVV10 had the right sign in 8, and was off by 0.63 eV (39%) on average. Most of the references rest on desorption peaks with an assumed prefactor, and are uncertain by about 15%. The largest misses, on diamond, are each for one mechanism. RPBE has no dispersion term, so can put a state that dispersion binds, as it does a large adsorbed molecule, far too high. The methods' agreement is therefore also counted without it."], "members": [{"member": "at facing atoms of two dimer rows (Ge–Cl and Ge–H)", "note": "Its own record lists a doubt.", "r²SCAN+rVV10": 2.39, "HSE06-D3(BJ)": 2.43, "rev-vdW-DF2": 2.19, "RPBE": 1.89}, {"member": "at facing atoms of two dimer rows (Ge–Cl and Sn–H)", "r²SCAN+rVV10": 2.06, "HSE06-D3(BJ)": 2.11, "rev-vdW-DF2": 1.88, "RPBE": 1.58}], "agreement": {"margin": 0.03, "all methods but RPBE": {"on_each_member's_sign": {"agree": 2, "disagree": 0}, "on_each_pair's_order": {"agree": 1, "disagree": 0}}, "all methods": {"on_each_member's_sign": {"agree": 2, "disagree": 0}, "on_each_pair's_order": {"agree": 1, "disagree": 0}}, "HSE06-D3(BJ) against r²SCAN+rVV10": {"on_each_member's_sign": {"agree": 2, "disagree": 0}, "on_each_pair's_order": {"agree": 1, "disagree": 0}, "mean_difference": 0.045, "mean_absolute_difference_as_percent_of_the_mean_size": 2.0, "mean_absolute_difference_in_changes_between_members_as_percent_of_their_mean_size": 3.0}, "rev-vdW-DF2 against r²SCAN+rVV10": {"on_each_member's_sign": {"agree": 2, "disagree": 0}, "on_each_pair's_order": {"agree": 1, "disagree": 0}, "mean_difference": -0.19, "mean_absolute_difference_as_percent_of_the_mean_size": 8.5, "mean_absolute_difference_in_changes_between_members_as_percent_of_their_mean_size": 6.1}, "RPBE against r²SCAN+rVV10": {"on_each_member's_sign": {"agree": 2, "disagree": 0}, "on_each_pair's_order": {"agree": 1, "disagree": 0}, "mean_difference": -0.49, "mean_absolute_difference_as_percent_of_the_mean_size": 22.0, "mean_absolute_difference_in_changes_between_members_as_percent_of_their_mean_size": 6.1}}}]}